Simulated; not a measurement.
{"formula": "Bi2Cu2O2TeSe", "space_group": "P4mm", "property": "Raman spectrum", "method": {"name": "harmonic modes at Γ, from force constants, Born charges and Raman tensors by perturbation theory in r²SCAN, with Placzek's formula for a powder's areas at 532 nm and 300 K, off resonance", "program": "The DFT code, with our own scripts for the modes, their symmetries and their areas", "known_error": "In our tests on 40 insulators, half of 110 measured Raman lines were met within 1.4%, and nine in ten within 7%."}, "notes": ["Strongest means of largest area. Widths aren't calculated, and a narrow line may stand taller.", "Only a few kinds of bond are examined in naming a mode's motion, so it may also stretch others.", "Copper's filled 3d levels lie too high in r²SCAN, which often makes the gap far too narrow, so the electrons' response may be several times too large.", "The vibrations are calculated without spin–orbit coupling, which can shift them with such heavy atoms.", "Stability away from Γ wasn't calculated.", "The remaining notes are on the crystal's structure and ground state.", "r²SCAN puts Cu's and Ag's filled d levels too high, so such a compound's gap is typically 0.6 to 1.1 eV too narrow, and can close.", "With spin–orbit coupling a gap in r²SCAN is usually too narrow, so it needn't be nearer the real one than the gap without."], "caution": "Some of these results are doubtful; see the notes after them.", "values": {"lines_allowed_by_symmetry": 14, "strongest_line_cm-1": null, "strongest_line_percent_of_area": null, "strongest_line_efficiency_1e-9_per_cm_per_sr": null, "total_efficiency_1e-9_per_cm_per_sr": null, "lines": [{"frequency_cm-1": 35, "symmetry": "E", "area_percent_of_strongest": null, "kinetic_energy_and_motion": "Bi 42%, Se 24%, Cu 22%"}, {"frequency_cm-1": 54, "symmetry": "E", "area_percent_of_strongest": null, "kinetic_energy_and_motion": "Bi 42%, Cu 36%"}, {"frequency_cm-1": 63, "symmetry": "E", "area_percent_of_strongest": null, "kinetic_energy_and_motion": "Bi 59%, Cu 20%"}, {"frequency_cm-1": 71, "symmetry": "A1", "area_percent_of_strongest": null, "kinetic_energy_and_motion": "Bi 43%, Te 26%, Se 17%"}, {"frequency_cm-1": 94, "symmetry": "E", "area_percent_of_strongest": null, "kinetic_energy_and_motion": "Cu 62%, Te 30%"}, {"frequency_cm-1": 109, "symmetry": "B1", "area_percent_of_strongest": null, "kinetic_energy_and_motion": "Cu 100%"}, {"frequency_cm-1": 139, "symmetry": "A1", "area_percent_of_strongest": null, "kinetic_energy_and_motion": "Cu 42%, Te 40%, Bi 16%"}, {"frequency_cm-1": 143, "symmetry": "E", "area_percent_of_strongest": null, "kinetic_energy_and_motion": "Cu 43%, Se 42%; stretches Cu–Se"}, {"frequency_cm-1": 147, "symmetry": "A1", "area_percent_of_strongest": null, "kinetic_energy_and_motion": "Bi 64%, Cu 20%"}, {"frequency_cm-1": 162, "symmetry": "A1", "area_percent_of_strongest": null, "kinetic_energy_and_motion": "Se 57%, Bi 20%, Te 17%; stretches Cu–Se"}, {"frequency_cm-1": 234, "symmetry": "E", "area_percent_of_strongest": null, "kinetic_energy_and_motion": "O 91%; stretches Bi–O"}, {"frequency_cm-1": 344, "symmetry": "B1", "area_percent_of_strongest": null, "kinetic_energy_and_motion": "O 100%; stretches Bi–O"}, {"frequency_cm-1": 390, "symmetry": "A1", "area_percent_of_strongest": null, "kinetic_energy_and_motion": "O 92%; stretches Bi–O"}, {"frequency_cm-1": 396, "symmetry": "E", "area_percent_of_strongest": null, "kinetic_energy_and_motion": "O 100%; stretches Bi–O"}], "optical_modes_by_where_symmetry_allows_them": {"Raman": "2B1", "Raman and infrared": "5A1 + 7E"}, "mean_electronic_permittivity": 14.68}, "structure": {"cell": {"a": 3.973, "c": 9.343}, "sites": [["Bi", "1a", 0, 0, 0], ["Bi", "1b", 0.5, 0.5, 0.2642], ["Cu", "2c", 0.5, 0, 0.6536], ["O", "2c", 0.5, 0, 0.1286], ["Te", "1a", 0, 0, 0.4628], ["Se", "1b", 0.5, 0.5, 0.8128]], "relaxed_in": "r²SCAN", "starting_structure": "a calculated one from the Open Quantum Materials Database"}, "ground_state": {"method": "r²SCAN", "program": "dft", "energy_above_hull_meV_per_atom": 24, "magnetic_order": "none"}, "notes_on_the_results": {"notes": ["In r²SCAN the crystal has almost no gap, so any laser would be in resonance.", "In r²SCAN the least direct gap is only 0.33 eV, under our limit of 0.7 eV, below which a response of third order depends strongly on the gap, and may not be converged. So the lines' areas are unsettled, and nothing that rests on them counts as a value.", "Its lines under 50 cm⁻¹ aren't counted among the strongest, in the shares or in the efficiencies. They lie close to the laser's own line, and their areas go nearly as the inverse square of an unsure frequency. As calculated, and in percent of the strongest line above 50 cm⁻¹, the area is 33 at 35 cm⁻¹.", "By the unsettled areas, the line of largest area above 50 cm⁻¹, at 63 cm⁻¹ and of symmetry E, has an efficiency of 58545 × 10⁻⁹ per cm and steradian, and 31% of the area of all the transverse lines above 50 cm⁻¹. Together, they have 188368 × 10⁻⁹ per cm and steradian.", "The line at 162 cm⁻¹ is 77% as strong as the strongest, so the calculation's error could make them change places.", "For the three strongest lines above 50 cm⁻¹ by the unsettled areas, the sites with at least 15% of the kinetic energy are: Bi2 (37%), Bi1 (22%) and Cu (20%) in the E line at 63 cm⁻¹; Se (57%) and Te (17%) in the A1 line at 162 cm⁻¹; Bi1 (33%), Bi2 (31%) and Cu (20%) in the A1 line at 147 cm⁻¹. An element's sites are numbered in the structure's order.", "With a least direct gap of only 0.33 eV in r²SCAN, the Raman strengths are rough, and in our test a gap of 1.2 eV gave ZnO the wrong strongest line. They grow fast as a gap narrows, so any error in the gap shows in them, and a laser of 2.33 eV that is near the real gap, or above it, gives other strengths, by resonance.", "Polar modes are given at their transverse frequencies, with only the Raman area that is scattered within about 15 cm⁻¹ of those. Their longitudinal and oblique waves scatter at other frequencies, up to 473 cm⁻¹, and are left out of the lines, the total and the shares.", "Spin–orbit coupling, which this spectrum leaves out, closes the crystal's calculated gap, and if it closes the real one these values don't hold.", "The remaining notes are on the crystal's structure and ground state.", "Spin–orbit coupling takes the ground state's density of states at the Fermi level from 0.00 to 0.03 per eV per atom."]}, "run_times": {"this_property": ["r²SCAN DFPT Γ-point phonons, permittivity and Born charges with their ground state (8 atoms, 256 k-points, 2,527-point k-mesh for the density and further k-points of its own for the field's response): 78 s on 16 vCPUs (AMD EPYC).", "r²SCAN DFPT Γ-point phonons with their ground state (8 atoms, 1,024 k-points): 1.7 min on 16 vCPUs (AMD EPYC).", "r²SCAN DFPT Raman tensors and χ⁽²⁾ with their ground state (8 atoms, 108 k-points, 1,944-point k-mesh for the density and further k-points of its own for the field's response): 8.7 min on 16 vCPUs (Intel Xeon).", "Together these used 3.1 vCPU-hours."]}}